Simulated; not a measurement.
{"material": "amorphous C₇₈B₉Si₈N₅ at 3.133 g/cm³", "family": "covalent amorphous films", "design": {"base": "C", "second": "Si", "second_percent": 8, "third": "N", "third_percent": 5, "fourth": "B", "fourth_percent": 9, "packing": 98}, "nominal_atomic_percent": {"B": 9.0, "C": 78.0, "N": 5.0, "Si": 8.0}, "method": "Learned potentials (NEPs) cooled 6 melts of about 100 atoms (starting temperature 4800 to 5700 K) at 10 to 48 K/ps, at the design's density. Of several coolings of each, the amorphous one of lowest energy was annealed by the learned potential PET-MAD. The amorphous ones were 6 from NEP89. r²SCAN+rVV10 then relaxed each glass's atoms at 0 K. Springs hindered gas molecules from forming while it was hot, and where there is Si they also hinder any O from bonding to C or H. The density is an input. So fast a quench leaves far more dangling bonds than a real film has, and the composition may really crystallise or unmix. VASP then calculated the cells in r²SCAN+rVV10 at one k-point, without spin. A cell counts as relaxed if no force is over 0.15 eV/Å. A learned potential proposes how the ions follow a strain or a field, and directions in which it slides are pinned. That can leave one cell's modulus a fifth too high. The moduli are Voigt's averages, an upper bound. Neighbours are counted within 0.4 Å of the sum of their covalent radii but not across four-membered rings, and their means are over the atoms other than hydrogen. The mean bond length averages each kind of bond's median, and leaves out bonds to hydrogen. The formation energy is from the elements' crystals and molecules, whose runs had their own cutoff and k-meshes, with no correction. The electrons' responses are plain r²SCAN's. The spectrum is of independent electrons on a finer mesh, with the empty bands raised by HSE06's shift. The index is at 633 nm, from ε∞ in a finite field, with that spectrum's dispersion. A defect's absorption can pull a cell's index below √ε∞.", "check_against_measurements": {"summary": "Against measurements on deposited films, at their measured densities, this method's mean error, and its root-mean-square error in a change, were: Young's modulus 15% high and 31% (9 cases, and 4 with no value); index 31% high and 76% (10 cases, and 7 with no value); dielectric constant κ 4% low and 23% (13 cases, and 1 with no value). Over amorphous materials of all sorts, they were 1% high and 2% for 50 bond lengths, and 1% high and 13% for 53 coordination numbers. The index did no better than predicting no change. No formation energy or thermal conductivity was compared.", "properties": {"Young's modulus": {"bar": "missed, with an error in a change of 31%, against a bar of 22% and 143% for predicting no change", "least_change_taken_as_resolved": "37%"}, "dielectric constant κ": {"bar": "missed, with an error in a change of 23%, against a bar of 15% and 40% for predicting no change", "least_change_taken_as_resolved": "27%"}, "mean bond length": {"bar": "missed, with an error in a change of 2.7% among films, against a bar of 2% and 22% for predicting no change", "least_change_taken_as_resolved": "4%"}, "mean coordination number": {"bar": "missed, with an error in a change of 13% (15% among films), against a bar of 10% and 69% for predicting no change", "least_change_taken_as_resolved": "17%"}}, "failed": {"refractive index": "an error in a change of 76%, against a bar of 3.5% and 18% for predicting no change"}}, "density_g_per_cm3": {"mean": 3.133, "standard_error": 0.0, "cells": 6}, "youngs_modulus_gpa": {"mean": 556.926, "standard_error": 8.663, "cells": 6}, "refractive_index": {"mean": 2.889, "standard_error": 0.138, "cells": 2}, "mean_coordination": {"mean": 3.803, "standard_error": 0.023, "cells": 6}, "mean_bond_length_angstrom": {"mean": 1.601, "standard_error": 0.003, "cells": 6}, "formation_energy_ev_per_atom": {"mean": 0.466, "standard_error": 0.007, "cells": 6}, "pressure_gpa": {"mean": 11.364, "standard_error": 1.855, "cells": 6}, "reuss_lower_bound_on_youngs_modulus_gpa": 536.889, "neighbours": {"B": {"B": {"number": 0.074, "median_distance_angstrom": 1.8}, "C": {"number": 2.889, "median_distance_angstrom": 1.624}, "N": {"number": 0.593, "median_distance_angstrom": 1.535}, "Si": {"number": 0.222, "median_distance_angstrom": 2.112}}, "C": {"B": {"number": 0.333, "median_distance_angstrom": 1.624}, "C": {"number": 3.09, "median_distance_angstrom": 1.521}, "N": {"number": 0.045, "median_distance_angstrom": 1.424}, "Si": {"number": 0.291, "median_distance_angstrom": 1.894}}, "N": {"B": {"number": 1.067, "median_distance_angstrom": 1.535}, "C": {"number": 0.7, "median_distance_angstrom": 1.424}, "Si": {"number": 1.733, "median_distance_angstrom": 1.776}}, "Si": {"B": {"number": 0.25, "median_distance_angstrom": 2.112}, "C": {"number": 2.833, "median_distance_angstrom": 1.894}, "N": {"number": 1.083, "median_distance_angstrom": 1.776}, "Si": {"number": 0.292, "median_distance_angstrom": 2.343}}}, "notes_on_the_results": {"remarks": ["Cell 1 gave no ions' response. The learned potential, which proposes the ions' moves, kept sliding into other minima.", "Cell 2 gave no response to a field. Its ε∞ was very uneven or far too large, as a level in the gap can make it, and is left out.", "Cell 3 gave no ions' response. The learned potential, which proposes the ions' moves, kept sliding into other minima.", "Cell 4 gave no response to a field. Its gap in r²SCAN is under 0.25 eV, which is too narrow for a finite field.", "HSE06's highest filled and lowest empty levels at Γ, which may be a defect's, lie 1.44, 0.98, 1.32, 0.45 eV apart in the cells. It puts the six levels on each side of the gap 0.68 eV further apart, on average, than r²SCAN does.", "The cells' own indices are 3.027, 2.751.", "These cells' mean spectrum absorbs at the index's wavelength (α is about 100,000 cm⁻¹), so that figure is the real part."]}, "run_times": ["melt and quenches on learned NEPs in LAMMPS, and an anneal on PET-MAD-S 1.6, 6 runs (100 atoms): 3,282 to 3,587 s each on 4 vCPUs (Intel Xeon).", "r²SCAN+rVV10 relaxation in VASP, 6 runs (100 atoms): 257 to 851 s each on 16 vCPUs (AMD EPYC, Intel Xeon).", "r²SCAN response to a field in VASP, 3 runs (100 atoms): 613 to 865 s each on 16 vCPUs (AMD EPYC, Intel Xeon).", "r²SCAN+rVV10 force constants in VASP, with no result, 2 runs: 248 to 267 s each on 16 vCPUs (Intel Xeon).", "r²SCAN+rVV10 elastic constants in VASP, 6 runs (100 atoms): 419 to 748 s each on 16 vCPUs (AMD EPYC, Intel Xeon).", "HSE06 levels in VASP, 4 runs (100 atoms): 64 to 80 s each on 16 vCPUs (AMD EPYC, Intel Xeon).", "r²SCAN optical spectrum in VASP, 4 runs (100 atoms): 165 to 298 s each on 16 vCPUs (AMD EPYC, Intel Xeon).", "r²SCAN+rVV10 force constants in VASP (100 atoms): 626 s on 16 vCPUs (AMD EPYC).", "r²SCAN response to a field in VASP, with no result: 36 s on 16 vCPUs (AMD EPYC)."]}